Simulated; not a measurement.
{"formula": "Cr(NH3)3Br3", "space_group": "P-1", "property": "electric field gradients and quadrupole couplings", "method": {"name": "r²SCAN+U+rVV10 (U = 1 eV on Cr)", "program": "dft", "known_error": "In our tests on 74 crystals, none a known magnet or with a U, 83 quadrupole couplings lay typically 10% from the measured ones, but small ones can be far off, and in four salts with nearly degenerate d orbitals Fe's Mössbauer splittings were mostly 1.6 to 3 times too large."}, "notes": ["The gradients are for atoms at rest. Vzz is the tensor's principal value of largest size. A coupling is the size of eQVzz/h, for the isotope's tabulated quadrupole moment Q (Stone, IAEA, INDC(NDS)-0833, 2021). A site's number counts its element's sites in the structure's order.", "The gradients are those of the magnetic state, whose order, uneven filling of the orbitals or slight distortion can give a site a gradient or an asymmetry that the structure's symmetry forbids. Where it makes a site's atoms differ, the largest is given. An NQR line leaves out the hyperfine field of that order, which would split it.", "Our tests had no ²H, and no ¹⁴N in a molecule. Where water or a CH₃, NH₃ or NH₄ group turns, a measured coupling is an average, and can be far smaller.", "The remaining notes are on the crystal's structure and ground state.", "In our tests on oxides, the gap in r²SCAN with a U missed measured ones by 0.5 eV on average, and was about as often too wide as too narrow.", "r²SCAN+U+rVV10 can choose the wrong magnetic order, or give one to a crystal that really has none."], "caution": "The crystal's structure or ground state is in some doubt; see the notes after the results.", "structure": {"cell": {"a": 5.852, "b": 6.802, "c": 9.905, "alpha": 85.6, "beta": 86.72, "gamma": 84.47}, "sites": [["Cr", "1a", 0, 0, 0], ["Cr", "1h", 0.5, 0.5, 0.5], ["N", "2i", 0.1979, 1.0068, 0.8172], ["N", "2i", 0.2042, 0.755, 0.079], ["N", "2i", 0.2593, 0.3327, 0.4296], ["H", "2i", 0.1311, 0.9342, 0.7446], ["H", "2i", 0.1361, 0.6242, 0.0709], ["H", "2i", 0.1246, 0.3103, 0.4976], ["H", "2i", 0.2285, 0.765, 0.1798], ["H", "2i", 0.2156, 0.1492, 0.7793], ["H", "2i", 0.1884, 0.3934, 0.3427], ["H", "2i", 0.3611, 0.9419, 0.8293], ["H", "2i", 0.3656, 0.7407, 0.0333], ["H", "2i", 0.3312, 0.1949, 0.409], ["Br", "2i", 0.2652, 0.8156, 0.4221], ["Br", "2i", 0.2585, 0.2227, 0.0915], ["Br", "2i", 0.2868, 0.5053, 0.7285]], "relaxed_in": "r²SCAN+U+rVV10 (U = 1 eV on Cr)", "starting_structure": "a measured one from the Crystallography Open Database"}, "values": {"sites": {"Cr1": {"Vzz_1e21_V_per_m2": 5.95, "asymmetry": 0.15, "isotope": "53Cr", "quadrupole_coupling_size_MHz": 21.6, "highest_NQR_line_MHz": 10.8}, "Cr2": {"Vzz_1e21_V_per_m2": -7.04, "asymmetry": 0.15, "isotope": "53Cr", "quadrupole_coupling_size_MHz": 25.5, "highest_NQR_line_MHz": 12.8}, "N1": {"Vzz_1e21_V_per_m2": -4.47, "asymmetry": 0.09, "isotope": "14N", "quadrupole_coupling_size_MHz": 2.21, "highest_NQR_line_MHz": 1.7}, "N2": {"Vzz_1e21_V_per_m2": -4.43, "asymmetry": 0.07, "isotope": "14N", "quadrupole_coupling_size_MHz": 2.19, "highest_NQR_line_MHz": 1.68}, "N3": {"Vzz_1e21_V_per_m2": -4.57, "asymmetry": 0.05, "isotope": "14N", "quadrupole_coupling_size_MHz": 2.26, "highest_NQR_line_MHz": 1.72}, "H1": {"Vzz_1e21_V_per_m2": 3.47, "asymmetry": 0.06, "isotope": "2H", "quadrupole_coupling_size_MHz": 0.24, "highest_NQR_line_MHz": 0.183}, "H2": {"Vzz_1e21_V_per_m2": 3.43, "asymmetry": 0.06, "isotope": "2H", "quadrupole_coupling_size_MHz": 0.237, "highest_NQR_line_MHz": 0.182}, "H3": {"Vzz_1e21_V_per_m2": 3.33, "asymmetry": 0.08, "isotope": "2H", "quadrupole_coupling_size_MHz": 0.23, "highest_NQR_line_MHz": 0.177}, "H4": {"Vzz_1e21_V_per_m2": 3.2, "asymmetry": 0.06, "isotope": "2H", "quadrupole_coupling_size_MHz": 0.221, "highest_NQR_line_MHz": 0.169}, "H5": {"Vzz_1e21_V_per_m2": 3.21, "asymmetry": 0.06, "isotope": "2H", "quadrupole_coupling_size_MHz": 0.222, "highest_NQR_line_MHz": 0.17}, "H6": {"Vzz_1e21_V_per_m2": 3.46, "asymmetry": 0.06, "isotope": "2H", "quadrupole_coupling_size_MHz": 0.239, "highest_NQR_line_MHz": 0.183}, "H7": {"Vzz_1e21_V_per_m2": 3.31, "asymmetry": 0.06, "isotope": "2H", "quadrupole_coupling_size_MHz": 0.229, "highest_NQR_line_MHz": 0.175}, "H8": {"Vzz_1e21_V_per_m2": 3.28, "asymmetry": 0.06, "isotope": "2H", "quadrupole_coupling_size_MHz": 0.227, "highest_NQR_line_MHz": 0.173}, "H9": {"Vzz_1e21_V_per_m2": 3.4, "asymmetry": 0.06, "isotope": "2H", "quadrupole_coupling_size_MHz": 0.235, "highest_NQR_line_MHz": 0.18}, "Br1": {"Vzz_1e21_V_per_m2": 22.4, "asymmetry": 0.21, "Vzz_axis": "towards a neighbouring Cr", "isotope": "79Br", "quadrupole_coupling_size_MHz": 167, "highest_NQR_line_MHz": 84.2}, "Br2": {"Vzz_1e21_V_per_m2": 22.0, "asymmetry": 0.2, "Vzz_axis": "towards a neighbouring Cr", "isotope": "79Br", "quadrupole_coupling_size_MHz": 164, "highest_NQR_line_MHz": 82.7}, "Br3": {"Vzz_1e21_V_per_m2": 23.6, "asymmetry": 0.22, "Vzz_axis": "towards a neighbouring Cr", "isotope": "79Br", "quadrupole_coupling_size_MHz": 176, "highest_NQR_line_MHz": 88.9}}}, "ground_state": {"method": "r²SCAN+U+rVV10", "program": "dft", "energy_above_hull_meV_per_atom": 0, "magnetic_order": "ferromagnetic", "kind_of_order_is_decided_in_this_method": false}, "notes_on_the_results": {"notes": ["By Löwdin's projections, Br1's p orbital along the axis of Vzz holds 1.71 electrons, and the two across it 1.92 each on average; Br2's p orbital along the axis of Vzz holds 1.71 electrons, and the two across it 1.91 each on average; Br3's p orbital along the axis of Vzz holds 1.71 electrons, and the two across it 1.93 each on average. These counts move charge from anions to cations, so they compare only between sites with like neighbours, and to about 0.03 electron. In our tests such counts followed large changes of a gradient, but not always those of about 10%.", "The remaining notes are on the crystal's structure and ground state.", "The magnetic order is undecided, since the lowest states are too close to rank with confidence.", "The gap depends on the order: in r²SCAN+U+rVV10 and on the same k-points, another state, with opposed spins and no net moment, has a gap that is 0.05 eV wider."]}, "run_times": {"this_property": ["r²SCAN+U+rVV10 single point with electric field gradients (32 atoms, 120 k-points, spin-polarised): 47 s on 16 vCPUs (AMD EPYC).", "r²SCAN+U+rVV10 single point (32 atoms, 120 k-points, spin-polarised): 80 s on 16 vCPUs (AMD EPYC).", "Together these used 34 vCPU-minutes."]}}